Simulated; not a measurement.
{"formula": "BaSbSe2F", "space_group": "P4/nmm", "property": "band gap under pressure", "method": {"name": "r²SCAN+rVV10, from cells of slightly less and more volume with the shape and atoms relaxed, at 0 K", "program": "dft", "known_error": "In our tests of r²SCAN on nine mostly stiff crystals without moments, the gap's dE/d ln V was on average 1.0 eV from the measured one and its dE/dP 7 meV per GPa, though a soft crystal's error per GPa can be many times that."}, "notes": ["The remaining notes are on the crystal's structure and ground state.", "The ground state's two gaps alone don't show whether spin–orbit coupling has inverted the bands."], "caution": "Some of these results are doubtful; see the notes after them.", "structure": {"origin_choice": 2, "cell": {"a": 4.2, "c": 14.651}, "sites": [["Ba", "2c", 0.25, 0.25, 0.1075], ["Sb", "2c", 0.25, 0.25, 0.6253], ["Se", "2c", 0.25, 0.25, 0.3915], ["Se", "2c", 0.25, 0.25, 0.797], ["F", "2a", 0.75, 0.25, 0]], "relaxed_in": "r²SCAN+rVV10", "starting_structure": "a calculated one from the Open Quantum Materials Database"}, "values": {"gap_slope_with_pressure_meV_per_GPa": null, "gap_slope_with_log_volume_eV": null, "least_direct_gap_slope_with_log_volume_eV": null, "hydrostatic_bulk_modulus_GPa": 48.3}, "ground_state": {"method": "r²SCAN+rVV10", "program": "dft", "energy_above_hull_meV_per_atom": 53, "band_gap_eV": 0.16, "band_gap_with_spin_orbit_eV": 0.06, "magnetic_order": "none"}, "notes_on_the_results": {"notes": ["With 1% less and more volume (steps of 0.01 in ln V), and the shape and atoms relaxed, the pressure changes by +0.50 and −0.47 GPa, which is a bulk modulus of 48.3 GPa. Each 1% of volume changes a by 0.25% and c by 0.51%.", "The r²SCAN+rVV10 gap changes by −16 meV when squeezed and by +20 meV when stretched. Those make no single slope. The squeezed side alone gives a dE/d ln V of 1.62 eV and the stretched side 2.02, and neither counts as a result.", "The least direct gap changes by −16 meV when squeezed and by +20 meV when stretched. Those make no single slope. The squeezed side alone gives a dE/d ln V of 1.62 eV and the stretched side 2.02, and neither counts as a result.", "A small strain leads to a lower energy, so the structure may be unstable, and these results are for it with its symmetry kept.", "Spin–orbit coupling more than halves the gap in r²SCAN+rVV10, so these values, which leave it out, may be far off.", "The remaining notes are on the crystal's structure and ground state.", "The crystal lies 53 meV per atom above another structure of this formula, a measured one (COD 1101163) in space group P-1.", "In r²SCAN+rVV10, a gap as narrow as this crystal's is often half the real one, or less."]}, "run_times": {"this_property": ["r²SCAN+rVV10 relaxation in a fixed cell, 5 runs (10 atoms, 243 k-points): from 9 s (1 step) to 21 s (3 steps) on 16 vCPUs (Intel Xeon), summing to 81 s.", "r²SCAN+rVV10 single point with band energies, 3 runs (10 atoms, 128 k-points, bands at 80 k-points): 6 to 11 s each on 16 vCPUs, summing to 24 s.", "Together these used 28 vCPU-minutes."]}}